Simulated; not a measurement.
{"formula": "FeNi3Pt4", "space_group": "I4/mmm", "property": "plasma frequency and Fermi velocity", "method": {"name": "r²SCAN", "program": "The DFT code and BoltzTraP2 26.3.1", "known_error": "In our tests on 28 metals, its plasma frequencies missed the measured ones by 13% in the median and were mostly too high, most of all in the magnets Fe and FeSn, at 1.7 and 2.6 times the measured."}, "notes": ["BoltzTraP2 interpolated the bands from 1183 irreducible k-points. The sums over the Fermi surface are at 300 K, without spin–orbit coupling. The plasma frequency is Drude's, unscreened. All electrons are taken to have one mean free path λ, which isn't calculated. Correlations that make electrons heavier are left out.", "These are the figures of the magnetic order that is given, and can change much with that order.", "The remaining notes are on the crystal's structure and ground state.", "r²SCAN can give a metal moments that are too large, or that the real one lacks, and can choose the wrong order."], "values": {"plasma_frequency_eV": 5.92, "rms_fermi_velocity_1e5_m_per_s": 4.52, "resistivity_times_mean_free_path_1e-16_ohm_m2": 8.5, "lowest_plasma_frequency_eV": 5.27, "highest_plasma_frequency_eV": 6.22, "resistivity_times_mean_free_path_along_best_axis_1e-16_ohm_m2": 7.54, "resistivity_times_mean_free_path_along_worst_axis_1e-16_ohm_m2": 11.4, "spin_polarisation_of_current_percent": 52}, "structure": {"cell": {"a": 3.839, "c": 14.447}, "sites": [["Fe", "2a", 0, 0, 0], ["Ni", "2b", 0, 0, 0.5], ["Ni", "4e", 0, 0, 0.2515], ["Pt", "8g", 0, 0.5, 0.1248]], "relaxed_in": "r²SCAN", "starting_structure": "a calculated one from the Alexandria database"}, "ground_state": {"method": "r²SCAN", "program": "dft", "energy_above_hull_meV_per_atom": 0, "magnetic_order": "ferromagnetic"}, "notes_on_the_results": {"notes": ["The plasma frequency is 6.22 eV in the ab plane and 5.27 along c, with a root mean square of 5.92.", "The resistivity times λ is 7.54 × 10⁻¹⁶ Ω m² in the ab plane and 11.4 along c, with a harmonic mean of 8.50.", "The mean plasma frequency is 5.17 eV for the majority spin and 2.90 eV for the minority spin, which add in squares. In these sums the two spins have 0.15 and 0.72 states per eV and atom, with root-mean-square velocities of 9.49 and 2.43 × 10⁵ m/s. With one relaxation time, the current's spin polarisation is 52%, in favour of the majority spin."]}, "run_times": {"this_property": ["r²SCAN single point with band energies, 10 runs (8 atoms, 800 k-points, spin-polarised): from 13 s (bands at 262 k-points) to 33 s (bands at 320 k-points) on 16 vCPUs (AMD EPYC), summing to 3.6 min.", "BoltzTraP2, band interpolation and Boltzmann transport, 4 runs (8 atoms, 17 bands): from 33 s (87 irreducible k-points) to 56 s (1,183 irreducible k-points) on 4 vCPUs (Intel Xeon), summing to 2.9 min.", "Together these used 70 vCPU-minutes."]}}